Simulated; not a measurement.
{"formula": "LaSbTe", "space_group": "Pnma", "property": "orbital make-up of the electronic states", "method": {"name": "r²SCAN+rVV10, with Löwdin's projections of the states", "program": "our DFT code", "known_error": "In our tests on 61 crystals, our DFT code and VASP agreed within 0.05 eV on a centre and 1 point on a share nine times in ten, but another choice of orbitals often changes a share by 10 to 60% of itself, and typically moves a centre by 0.1 eV, or by 0.3 for an early metal's d and 0.7 for a metal's p."}, "notes": ["Our DFT code projects the states on free atoms' orbitals, made orthogonal by Löwdin's method, and our own script averages over energy, so counts and shares are approximate.", "A shell's centre is the mean energy of the middle 80% of its filled states, over all its element's atoms, and its marks are the means around their 10% and 90% points. Its count includes its share of the bonds, so a formally empty shell has one too.", "Energies are from the Fermi level, and states are counted down to −12 eV, or −17 for La 5d, Sb 5s, Sb 5p, Te 5s and Te 5p. A shell may have gaps between its marks, so its centre is a mean and needn't be a level. Weight in a distant band can pull a mark far out, and the centre too.", "Densities of states are of both spins, and are converged to about 5%, except beside narrow peaks and in dips. Those at the Fermi level are averaged over about 0.1 eV, so beside a steep edge they take in its tail.", "The rest of the states lies in shells that aren't named, such as most elements' outer s, or in no orbital, as between the atoms. Most metals' empty p shells aren't projected on, so their neighbours' counts and shares take in part of that weight.", "The d shell of La is wide enough to take in part of the neighbours' states, so its weight in the filled states and at the Fermi level can be too high.", "The f shell of La is empty in the free atom, so its count is mixed in from other states, and its weight in the filled states and at the Fermi level depends much on the projection.", "These states are calculated without spin–orbit coupling, which would split Sb 5p and Te 5p."], "caution": "The crystal's structure or ground state is in some doubt; see the notes after the results.", "structure": {"cell": {"a": 19.326, "b": 4.393, "c": 4.422}, "sites": [["La", "4c", 0.1396, 0.25, 0.2364], ["Sb", "4c", 0.0013, 0.25, 0.723], ["Te", "4c", 0.3135, 0.25, 0.2378]], "relaxed_in": "r²SCAN+rVV10", "starting_structure": "a calculated one from the Materials Project"}, "values": {"filled_shells": {"La 5d": {"electrons_per_atom": 2.0, "centre_eV": null, "lower_mark_eV": null, "upper_mark_eV": -0.9}, "La 4f": {"electrons_per_atom": 0.2, "centre_eV": -1.42, "lower_mark_eV": -4.3, "upper_mark_eV": -0.5}, "Sb 5s": {"electrons_per_atom": 1.7, "centre_eV": -9.04, "lower_mark_eV": -11.0, "upper_mark_eV": -4.8}, "Sb 5p": {"electrons_per_atom": 3.3, "centre_eV": -2.5, "lower_mark_eV": null, "upper_mark_eV": -0.8}, "Te 5s": {"electrons_per_atom": 1.6, "centre_eV": -10.49, "lower_mark_eV": -10.8, "upper_mark_eV": -10.1}, "Te 5p": {"electrons_per_atom": 4.5, "centre_eV": -2.15, "lower_mark_eV": -3.5, "upper_mark_eV": -0.9}}, "states_at_the_fermi_level_per_eV_per_atom": 0.055, "mean_states_per_eV_per_atom_in_ranges_from_the_fermi_level": {"−1.5 to 0 eV": 0.66, "−0.3 to 0 eV": 0.12, "0 to 0.3 eV": 0.037, "0 to 1.5 eV": 0.18}, "shares_at_the_fermi_level_percent": {"Te 5p": 50, "Sb 5p": 32, "La 5d": 7, "La 4f": 5, "Sb 5s": 2, "Te 5s": 1, "the rest": 3}, "states_at_the_fermi_level_per_eV_per_atom_of_its_element": {"La 5d": 0.012, "La 4f": 0.008, "Sb 5s": 0.003, "Sb 5p": 0.052, "Te 5s": 0.001, "Te 5p": 0.082}}, "ground_state": {"method": "r²SCAN+rVV10", "program": "our DFT code", "energy_above_hull_meV_per_atom": 0, "magnetic_order": "none"}, "notes_on_the_results": {"notes": ["Part of La 5d lies far down, among the s bands, which pull its lower mark down to −8.9 eV, and can pull its centre too, which comes out at −2.65 eV, so neither is given as a value.", "Part of Sb 5p lies far down, among the s bands, which pull its lower mark down to −6.3 eV, so that isn't given as a value.", "Within 1.5 eV of the Fermi level the density of states, per eV and atom and averaged over about 0.1 eV, is highest (1.07) at −1.40 eV. Within 1.5 eV of the Fermi level it is lowest (0.024) at +0.05 eV.", "The remaining notes are on the crystal's structure and ground state.", "The ground state's bands, in r²SCAN+rVV10, touch or overlap only slightly, and that functional can close a real gap."]}, "run_times": {"this_property": ["Our DFT code, r²SCAN+rVV10 single point with density of states (12 atoms, 147 k-points, 900-point k-mesh for the density of states): 47 s on 16 vCPUs (AMD EPYC)."]}}